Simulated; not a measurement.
{"formula": "SnO", "space_group": "Cmce", "property": "band gap under pressure", "method": {"name": "r²SCAN+rVV10, from cells of slightly less and more volume with the shape and atoms relaxed, at 0 K", "program": "dft", "known_error": "In our tests of r²SCAN on nine mostly stiff crystals without moments, the gap's dE/d ln V was on average 1.0 eV from the measured one and its dE/dP 7 meV per GPa, though a soft crystal's error per GPa can be many times that."}, "notes": ["Its molecules, chains or layers are only weakly bound to one another, so the modulus, and any slope per GPa, is rough.", "The slopes leave out spin–orbit coupling, which can change them.", "The remaining notes are on the crystal's structure and ground state.", "The gap in r²SCAN+rVV10 is typically 20 to 30% too narrow, by our tests."], "caution": "Some of these results are doubtful; see the notes after them.", "structure": {"cell": {"a": 4.508, "b": 5.163, "c": 12.143}, "sites": [["Sn", "8f", 0, 0.1799, 0.1142], ["O", "8f", 0, 0.2209, 0.9392]], "relaxed_in": "r²SCAN+rVV10", "starting_structure": "a calculated one from the Materials Project"}, "values": {"gap_slope_with_pressure_meV_per_GPa": -145, "gap_slope_with_log_volume_eV": 3.8, "least_direct_gap_slope_with_log_volume_eV": 2.24, "hydrostatic_bulk_modulus_GPa": 26.2}, "measured": ["Measured on SnO (P4/nmm): bulk modulus 35 GPa.", "Measured on SnO (P4/nmm): bulk modulus 35 GPa (powder, energy-dispersive X-ray diffraction under pressure)."], "ground_state": {"method": "r²SCAN+rVV10", "program": "dft", "energy_above_hull_meV_per_atom": 191, "band_gap_eV": 1.64, "band_gap_with_spin_orbit_eV": 1.63, "magnetic_order": "none"}, "notes_on_the_results": {"notes": ["With 2% less and more volume (steps of 0.02 in ln V), and the shape and atoms relaxed, the pressure changes by +0.57 and −0.48 GPa, which is a bulk modulus of 26.2 GPa. Each 1% of volume changes a by 0.01%, b by 0.40% and c by 0.59%.", "The r²SCAN+rVV10 gap changes by −75 meV when squeezed and by +77 meV when stretched, so dE/d ln V is 3.80 eV and dE/dP is −145.0 meV per GPa.", "The least direct gap changes by −43 meV when squeezed and by +46 meV when stretched, so its dE/d ln V is 2.24 eV and its dE/dP is −85.5 meV per GPa.", "Its elastic constants didn't settle whether the structure is mechanically stable, and these results are for it with its symmetry kept.", "The remaining notes are on the crystal's structure and ground state.", "The crystal's relaxation began in space group Cmc2_1 with 8 atoms in the primitive cell, and ended within 0.03 Å of the higher symmetry of space group Cmce.", "Another structure of this formula, a measured one (COD 1100021) in space group P4/nmm, lies 152 meV per atom below the crystal."]}, "run_times": {"this_property": ["r²SCAN+rVV10 relaxation in a fixed cell, 8 runs (8 atoms, 256 k-points): from 5 s to 16 s (both of those: 1 step) on 16 vCPUs, summing to 96 s.", "r²SCAN+rVV10 single point with band energies, 3 runs (8 atoms, 72 k-points, bands at 45 k-points): 9 to 14 s each on 4 vCPUs, summing to 32 s.", "Together these used 28 vCPU-minutes."]}}